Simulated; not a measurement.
{"material": "amorphous Ti₆₇Nb₁₇Ga₉Zr₇ oxide", "family": "optical oxide films and glasses", "design": {"base": "Ti", "second": "Nb", "second_percent": 17, "third": "Ga", "third_percent": 9, "fourth": "Zr", "fourth_percent": 7}, "nominal_atomic_percent": {"Ga": 2.96, "Nb": 5.59, "O": 67.11, "Ti": 22.04, "Zr": 2.3}, "method": "One cell of this glass, which learned potentials quenched from the melt and DFT then relaxed. One cell's values scatter about the glass's. Springs kept the hot anions from pairing. So fast a quench leaves more disorder than a real glass has, and the composition may really crystallise or unmix. VASP then calculated the cells in r²SCAN+rVV10 at one k-point, without spin. A cell counts as relaxed if no force is over 0.15 eV/Å. A learned potential proposes how the ions follow a strain or a field, and directions in which it slides are pinned. That can leave one cell's modulus a fifth too high. The moduli are Voigt's averages, an upper bound. Neighbours are counted within 1.32 times the cation's usual distance to its three nearest anions, and their means are over the cations. The mean bond length averages each kind of bond's median. The formation energy is from the elements' crystals and molecules, whose runs had their own cutoff and k-meshes, with no correction. The electrons' responses are plain r²SCAN's. The spectrum is of independent electrons on a finer mesh, with the empty bands raised by HSE06's shift. Tauc's line is fitted where α is 30,000 to 200,000 per cm, and no gap is given where it ends well below the cells' lowest transitions. The index is at 633 nm, from ε∞ in a finite field, with that spectrum's dispersion.", "check_against_measurements": {"summary": "Against measurements on dense films and bulk glasses of oxides and oxynitrides, this method's mean error, and its root-mean-square error in a change, were: density 1% low and 5% (45 cases); Young's modulus 18% low and 21% (29 cases); index 1% high and 3% (34 cases); dielectric constant κ 3% low and 37% (76 cases); Tauc gap 13% low and 23% (31 cases, and 1 with no value). Over amorphous materials of all sorts, they were 1% high and 2% for 50 bond lengths, and 1% high and 13% for 53 coordination numbers. No formation energy or thermal conductivity was compared.", "properties": {"density": {"bar": "met", "least_change_taken_as_resolved": "12%"}, "Young's modulus": {"bar": "missed, with an error in a change of 21% (23% among films), against a bar of 11% and 64% for predicting no change", "least_change_taken_as_resolved": "26%"}, "refractive index": {"bar": "missed, with an error in a change of 4.1% among films, against a bar of 3.5% and 19% for predicting no change", "least_change_taken_as_resolved": "7%"}, "dielectric constant κ": {"bar": "missed, with an error in a change of 37% (45% among films), against a bar of 15% and 90% for predicting no change", "least_change_taken_as_resolved": "57%"}, "Tauc gap": {"bar": "missed, with an error in a change of 23%, against a bar of 9% and 39% for predicting no change", "least_change_taken_as_resolved": "26%"}, "mean bond length": {"bar": "missed, with an error in a change of 2.7% among films, against a bar of 2% and 22% for predicting no change", "least_change_taken_as_resolved": "4%"}, "mean coordination number": {"bar": "missed, with an error in a change of 13% (15% among films), against a bar of 10% and 69% for predicting no change", "least_change_taken_as_resolved": "17%"}}}, "atoms_in_the_cell": {"Ga": 2, "Nb": 6, "O": 66, "Ti": 22, "Zr": 2}, "density_g_per_cm3": 4.369, "youngs_modulus_gpa": 120.175, "mean_coordination": 5.719, "mean_bond_length_angstrom": 1.968, "formation_energy_ev_per_atom": -3.154, "bulk_modulus_gpa": 109.606, "shear_modulus_gpa": 45.616, "failures": [], "structure_from_the_learned_potential": {"cubic_cell_side_angstrom": 10.407, "positions_angstrom": {"Ga": [[7.306, 1.72, 0.785], [5.754, 9.488, 6.782]], "Nb": [[6.738, 2.337, 8.027], [5.797, 2.691, 3.894], [9.253, 10.311, 9.513], [2.31, 10.317, 5.064], [2.559, 3.546, 4.992], [3.01, 3.96, 1.145]], "O": [[3.8, 2.472, 0.482], [7.927, 3.291, 6.976], [7.593, 9.28, 6.862], [0.285, 2.925, 7.149], [4.115, 6.452, 5.236], [9.972, 6.681, 10.01], [0.541, 0.542, 10.031], [9.064, 0.954, 5.909], [2.697, 3.756, 3.063], [0.946, 5.716, 7.622], [5.684, 0.739, 7.672], [4.898, 3.048, 7.799], [1.519, 5.605, 1.067], [2.841, 4.354, 6.732], [7.733, 8.856, 9.65], [10.09, 4.458, 2.595], [3.659, 9.956, 6.702], [10.163, 7.066, 3.696], [2.914, 1.787, 5.897], [9.962, 9.13, 8.196], [1.4, 2.595, 1.087], [9.647, 7.406, 6.443], [0.679, 3.172, 4.648], [3.653, 9.783, 3.682], [3.742, 7.622, 0.078], [5.575, 8.8, 5.051], [9.277, 4.856, 5.483], [6.603, 2.776, 2.114], [8.209, 5.153, 1.068], [5.634, 5.608, 9.133], [5.412, 8.315, 8.218], [5.373, 8.799, 2.138], [6.404, 7.313, 0.482], [2.428, 8.149, 4.976], [5.628, 6.824, 3.282], [4.508, 5.08, 1.414], [6.923, 10.326, 3.172], [8.815, 2.512, 3.935], [6.877, 2.811, 9.757], [8.127, 6.504, 8.19], [2.934, 4.559, 9.481], [6.905, 4.424, 3.836], [1.544, 8.029, 9.614], [0.666, 9.9, 5.674], [3.369, 0.117, 9.092], [8.152, 8.233, 2.163], [8.607, 9.124, 4.522], [3.17, 7.285, 2.436], [0.063, 4.043, 9.59], [8.373, 1.133, 8.561], [4.622, 3.896, 4.815], [1.733, 8.029, 7.275], [5.88, 0.379, 0.711], [8.977, 2.571, 1.37], [4.482, 1.677, 3.076], [3.632, 6.565, 7.717], [7.429, 6.885, 4.871], [8.389, 0.14, 0.819], [6.588, 1.602, 5.101], [6.357, 5.443, 6.529], [9.749, 0.288, 3.008], [2.344, 2.229, 8.586], [1.744, 5.473, 4.834], [1.713, 1.035, 3.694], [2.929, 0.032, 1.173], [0.714, 8.544, 1.721]], "Ti": [[0.058, 5.4, 4.158], [8.172, 6.107, 6.354], [9.761, 8.707, 2.89], [0.196, 7.278, 8.328], [3.959, 7.944, 3.994], [4.469, 0.144, 2.054], [2.248, 1.229, 10.337], [8.135, 3.962, 2.363], [6.839, 8.42, 3.771], [5.764, 5.617, 4.851], [4.852, 6.882, 1.418], [1.932, 7.421, 0.949], [6.976, 9.192, 0.935], [9.416, 2.788, 5.908], [1.3, 3.917, 8.277], [2.414, 6.59, 6.302], [10.039, 5.166, 0.519], [8.268, 0.68, 4.173], [6.68, 7.192, 9.032], [3.734, 1.32, 7.67], [4.277, 4.877, 8.274], [9.269, 9.255, 6.37]], "Zr": [[3.272, 8.504, 8.573], [0.255, 2.164, 2.749]]}}, "structure_relaxed_by_dft": {"cubic_cell_side_angstrom": 10.433, "positions_angstrom": {"Ga": [[7.299, 1.723, 0.794], [5.768, 9.521, 6.789]], "Nb": [[6.76, 2.348, 8.03], [5.798, 2.679, 3.915], [9.262, 10.339, 9.53], [2.315, 10.34, 5.073], [2.561, 3.561, 4.997], [3.005, 3.963, 1.126]], "O": [[3.809, 2.474, 0.488], [7.968, 3.313, 7.002], [7.61, 9.275, 6.868], [0.299, 2.982, 7.157], [4.13, 6.434, 5.245], [9.999, 6.712, 10.019], [0.534, 0.53, 10.054], [9.097, 0.966, 5.925], [2.692, 3.745, 3.07], [0.967, 5.75, 7.64], [5.697, 0.746, 7.684], [4.906, 3.049, 7.828], [1.516, 5.643, 1.092], [2.856, 4.366, 6.757], [7.77, 8.87, 9.666], [10.131, 4.445, 2.609], [3.673, 9.994, 6.713], [10.173, 7.083, 3.693], [2.902, 1.783, 5.919], [9.99, 9.166, 8.203], [1.405, 2.591, 1.074], [9.675, 7.421, 6.456], [0.684, 3.166, 4.662], [3.619, 9.77, 3.683], [3.759, 7.645, 0.094], [5.576, 8.819, 5.051], [9.297, 4.875, 5.476], [6.617, 2.772, 2.145], [8.262, 5.189, 1.111], [5.649, 5.634, 9.145], [5.427, 8.339, 8.233], [5.412, 8.819, 2.159], [6.413, 7.346, 0.477], [2.451, 8.145, 5.023], [5.641, 6.838, 3.283], [4.501, 5.09, 1.419], [6.933, 10.375, 3.217], [8.845, 2.523, 3.952], [6.879, 2.8, 9.771], [8.126, 6.518, 8.194], [2.95, 4.586, 9.511], [6.909, 4.419, 3.851], [1.563, 8.064, 9.656], [0.654, 9.883, 5.621], [3.38, 0.126, 9.107], [8.174, 8.299, 2.174], [8.611, 9.147, 4.532], [3.19, 7.302, 2.449], [0.106, 4.082, 9.632], [8.374, 1.118, 8.557], [4.622, 3.897, 4.818], [1.754, 8.067, 7.308], [5.884, 0.359, 0.738], [8.979, 2.58, 1.385], [4.484, 1.642, 3.117], [3.651, 6.586, 7.736], [7.434, 6.907, 4.881], [8.389, 0.15, 0.805], [6.615, 1.628, 5.149], [6.379, 5.443, 6.535], [9.761, 0.295, 3.007], [2.345, 2.238, 8.616], [1.742, 5.473, 4.863], [1.716, 1.042, 3.705], [2.939, 0.022, 1.162], [0.713, 8.566, 1.735]], "Ti": [[0.06, 5.422, 4.161], [8.191, 6.129, 6.363], [9.791, 8.757, 2.911], [0.241, 7.334, 8.347], [3.966, 7.934, 4.01], [4.462, 0.124, 2.073], [2.242, 1.227, 10.345], [8.164, 3.961, 2.385], [6.854, 8.448, 3.782], [5.784, 5.625, 4.855], [4.873, 6.886, 1.421], [1.94, 7.45, 0.961], [6.995, 9.208, 0.923], [9.443, 2.805, 5.925], [1.327, 3.945, 8.295], [2.435, 6.595, 6.325], [10.072, 5.21, 0.522], [8.287, 0.692, 4.196], [6.701, 7.222, 9.045], [3.743, 1.333, 7.68], [4.297, 4.889, 8.293], [9.298, 9.263, 6.372]], "Zr": [[3.297, 8.531, 8.612], [0.268, 2.176, 2.76]]}}, "run_times": ["melt and quench on the learned potential PET-MAD-S 1.6 (with VASP's single points, to correct its pressure), 6 runs (97 to 103 atoms): 7,315 to 8,026 s each on 4 vCPUs (AMD EPYC).", "r²SCAN+rVV10 relaxation in VASP, 6 runs (97 to 103 atoms): 675 to 5,627 s each on 16 vCPUs (AMD EPYC).", "r²SCAN response to a field in VASP, 4 runs (97 to 103 atoms): 2,006 to 3,313 s each on 16 vCPUs (AMD EPYC).", "r²SCAN+rVV10 force constants in VASP, 4 runs (97 to 103 atoms): 1,506 to 2,871 s each on 16 vCPUs (AMD EPYC).", "r²SCAN+rVV10 elastic constants in VASP, 6 runs (97 to 103 atoms): 2,056 to 5,303 s each on 16 vCPUs (AMD EPYC, Intel Xeon).", "HSE06 levels in VASP, 4 runs (97 to 103 atoms): 204 to 342 s each on 16 vCPUs (AMD EPYC).", "r²SCAN optical spectrum in VASP, 4 runs (97 to 103 atoms): 689 to 1,180 s each on 16 vCPUs (AMD EPYC)."]}